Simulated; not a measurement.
{"formula": "NaInTe2", "space_group": "I4/mcm", "property": "orbital make-up of the electronic states", "method": {"name": "r²SCAN+rVV10, with Löwdin's projections of the states", "program": "our DFT code", "known_error": "In our tests on 61 crystals, our DFT code and VASP agreed within 0.05 eV on a centre and 1 point on a share nine times in ten, but another choice of orbitals often changes a share by 10 to 60% of itself, and typically moves a centre by 0.1 eV, or by 0.3 for an early metal's d and 0.7 for a metal's p."}, "notes": ["Our DFT code projects the states on free atoms' orbitals, made orthogonal by Löwdin's method, and our own script averages over energy, so counts and shares are approximate.", "A shell's centre is the mean energy of the middle 80% of its filled states, over all its element's atoms, and its marks are the means around their 10% and 90% points. Its count includes its share of the bonds, so a formally empty shell has one too.", "Energies are from the valence-band top, and states are counted down to −17 eV. A shell may have gaps between its marks, so its centre is a mean and needn't be a level. Weight in a distant band can pull a mark far out, and the centre too.", "The shares of the highest filled and the lowest empty state are means over any states that are degenerate with them. Those within 0.3 eV can differ, since a flatter band nearby can outweigh that state.", "The rest of the states lies in shells that aren't named, such as most elements' outer s, or in no orbital, as between the atoms. Most metals' empty p shells aren't projected on, so their neighbours' counts and shares take in part of that weight.", "These states are calculated without spin–orbit coupling, which would split In 5p and Te 5p.", "The remaining notes are on the crystal's structure and ground state.", "Without spin–orbit coupling, a narrow gap in r²SCAN+rVV10 of a compound of Sb, Te, Hg or Tl can be too wide as well as too narrow."], "caution": "The crystal's structure or ground state is in some doubt; see the notes after the results.", "values": {"filled_shells": {"In 5s": {"electrons_per_atom": 1.1, "centre_eV": -5.68, "lower_mark_eV": -11.1, "upper_mark_eV": -3.2}, "In 5p": {"electrons_per_atom": 1.8, "centre_eV": null, "lower_mark_eV": null, "upper_mark_eV": -1.2}, "Te 5s": {"electrons_per_atom": 1.8, "centre_eV": -10.47, "lower_mark_eV": -11.4, "upper_mark_eV": -6.9}, "Te 5p": {"electrons_per_atom": 4.6, "centre_eV": -1.87, "lower_mark_eV": -4.4, "upper_mark_eV": -0.6}}, "shares_within_0.3_eV_of_the_valence_band_top_percent": {"Te 5p": 97, "In 5p": 1, "Te 5s": 1, "the rest": 2}, "shares_within_0.3_eV_of_the_conduction_band_bottom_percent": {"In 5s": 49, "Te 5p": 38, "In 5p": 1, "the rest": 11}, "shares_of_the_highest_filled_state_percent": {"Te 5p": 98, "the rest": 1}, "shares_of_the_lowest_empty_state_percent": {"In 5s": 53, "Te 5p": 35, "the rest": 12}}, "structure": {"cell": {"a": 8.279, "c": 7.198}, "sites": [["Na", "4a", 0, 0, 0.25], ["In", "4b", 0, 0.5, 0.25], ["Te", "8h", 0.1855, 0.6855, 0]], "relaxed_in": "r²SCAN+rVV10", "starting_structure": "a measured one from the Crystallography Open Database"}, "ground_state": {"method": "r²SCAN+rVV10", "program": "our DFT code", "energy_above_hull_meV_per_atom": 0, "magnetic_order": "none"}, "notes_on_the_results": {"notes": ["Part of In 5p lies far down, among the s bands, which pull its lower mark down to −10.7 eV, and can pull its centre too, which comes out at −4.58 eV, so neither is given as a value.", "The remaining notes are on the crystal's structure and ground state.", "Only estimates put some other structures of this formula higher, so one may still be lower. They rest partly on a stored DFT result in our DFT code's r²SCAN, shifted by a fit to the scale of our DFT code's r²SCAN+rVV10, and partly on a structure that a learned potential relaxed, and DFT didn't."]}, "run_times": {"this_property": ["Our DFT code, r²SCAN+rVV10 single point with density of states (8 atoms, 6×6×6 k-mesh, 10×10×10 k-mesh for the density of states): 13 s on 16 vCPUs (AMD EPYC)."]}}